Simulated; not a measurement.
{"formula": "PuBr5Cl", "space_group": "Cm", "property": "band gap", "method": {"name": "HSE06, without phonons or spin–orbit coupling", "program": "dft", "known_error": "In our tests HSE06 left no gap in two magnets that are measured to have one of about 1 eV or more."}, "notes": ["The calculation keeps the crystal's symmetry, so it could miss a gap that needs orbitals or charges to order, or atoms to pair.", "The remaining notes are on the crystal's structure and ground state.", "A partly filled 5f shell has several states in r²SCAN, and a calculation can end in one that is up to 0.1 eV per atom above the lowest, with another gap and another ranking of the magnetic orders. An order of the 5f electrons can distort a crystal far more here than it really does: in our tests it strained a cubic one by 3.5%.", "r²SCAN+rVV10 can give a metal moments that are too large, or that the real one lacks, and can choose the wrong order."], "caution": "The crystal's structure or ground state is in some doubt; see the notes after the results.", "structure": {"cell": {"a": 13.298, "b": 5.283, "c": 14.062, "beta": 106.51}, "sites": [["Pu", "2a", 0, 0, 0], ["Pu", "2a", 0.3491, 0, 0.5237], ["Br", "2a", 0.0245, 0, 0.8092], ["Br", "2a", 0.1945, 0, 0.609], ["Br", "2a", 0.2032, 0, 0.0975], ["Br", "2a", 0.4903, 0, 0.4239], ["Br", "2a", 0.5163, 0, 0.7027], ["Br", "2a", 0.9406, 0, 0.164], ["Br", "4b", 0.2101, 0.2484, 0.3444], ["Br", "4b", 0.2971, 0.2525, 0.8831], ["Cl", "2a", 0.5425, 0, 0.9927], ["Cl", "2a", 0.8774, 0, 0.5607]], "relaxed_in": "r²SCAN+rVV10", "starting_structure": "a calculated one from the Alexandria database"}, "values": {"band_gap_eV": 0.0}, "ground_state": {"method": "r²SCAN+rVV10", "program": "dft", "energy_above_hull_meV_per_atom": 130, "band_gap_eV": 0.0, "band_gap_with_spin_orbit_eV": 0.0, "magnetic_order": "antiferromagnetic"}, "notes_on_the_results": {"notes": ["The remaining notes are on the crystal's structure and ground state.", "The crystal's relaxation began in space group Imm2 with 7 atoms in the primitive cell, and didn't keep that symmetry.", "The ground state's moments on plutonium are the spins alone, without the orbital moments that spin–orbit coupling brings. The real moments on plutonium, and their order, may be quite different, or they may vanish.", "Against the structure on which the magnetic orders were first compared, the lowest one's relaxation strains the crystal by up to 3.0% and shifts atoms by up to 2.11 Å.", "r²SCAN puts the filled 5f levels of plutonium too high and the empty ones too low, which can close a gap. Such salts are usually insulators, so the real crystal may well have a gap.", "Spin–orbit coupling takes the ground state's density of states at the Fermi level from 0.22 to 0.26 per eV per atom."]}, "run_times": {"this_property": ["HSE06 single point with band energies, 4 runs (28 atoms, 12 k-points, bands at 7 k-points, spin-polarised): 93 min to 4.2 h each on 32 vCPUs (Intel Xeon), summing to 12 h.", "PBEsol+U single point, with its SCF unconverged (28 atoms, 9 k-points, spin-polarised): 5.4 min on 4 vCPUs (Intel Xeon).", "PBEsol+U single point, 3 runs (28 atoms, 9 k-points, spin-polarised): 94 s to 17 min each on 4 vCPUs (Intel Xeon), summing to 21 min.", "PBEsol+U search for the lowest filling of the orbitals (28 atoms, 9 k-points, spin-polarised, light settings): 24 min on 4 vCPUs (Intel Xeon).", "HSE06 single point with band energies, with its SCF unconverged (28 atoms, 12 k-points, bands at 7 k-points, spin-polarised): 3.7 min on 32 vCPUs (Intel Xeon).", "Together these used 376 vCPU-hours."]}}